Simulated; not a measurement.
{"formula": "BaAg6As2", "space_group": "P4/mmm", "property": "plasma frequency and Fermi velocity", "method": {"name": "r²SCAN", "program": "The DFT code and BoltzTraP2 26.3.1", "known_error": "In our tests on 28 metals, its plasma frequencies missed the measured ones by 13% in the median and were mostly too high, most of all in the magnets Fe and FeSn, at 1.7 and 2.6 times the measured."}, "notes": ["BoltzTraP2 interpolated the bands from 288 irreducible k-points. The sums over the Fermi surface are at 300 K, without spin–orbit coupling. The plasma frequency is Drude's, unscreened. All electrons are taken to have one mean free path λ, which isn't calculated. Correlations that make electrons heavier are left out."], "structure": {"cell": {"a": 4.452, "c": 9.566}, "sites": [["Ba", "1a", 0, 0, 0], ["Ag", "1b", 0, 0, 0.5], ["Ag", "1d", 0.5, 0.5, 0.5], ["Ag", "4i", 0, 0.5, 0.3114], ["As", "2h", 0.5, 0.5, 0.1588]], "relaxed_in": "r²SCAN", "starting_structure": "a calculated one, made by putting other elements into a structure from the Materials Project or the Crystallography Open Database and relaxing it with the learned potential PET-OMat"}, "values": {"plasma_frequency_eV": 4.36, "rms_fermi_velocity_1e5_m_per_s": 7.92, "resistivity_times_mean_free_path_1e-16_ohm_m2": 22.0, "lowest_plasma_frequency_eV": 3.9, "highest_plasma_frequency_eV": 5.17, "resistivity_times_mean_free_path_along_best_axis_1e-16_ohm_m2": 16.9, "resistivity_times_mean_free_path_along_worst_axis_1e-16_ohm_m2": 25.9}, "ground_state": {"method": "r²SCAN", "program": "dft", "energy_above_hull_meV_per_atom": 24, "magnetic_order": "none"}, "notes_on_the_results": {"notes": ["The plasma frequency is 3.90 eV in the ab plane and 5.17 along c, with a root mean square of 4.36. On their own k-mesh, these sums have 0.24 states per eV and atom at the Fermi level.", "The resistivity times λ is 25.9 × 10⁻¹⁶ Ω m² in the ab plane and 16.9 along c, with a harmonic mean of 22.0."]}, "run_times": {"this_property": ["r²SCAN single point with band energies (9 atoms, 256 k-points, bands at 50 k-points): 22 s on 4 vCPUs (AMD EPYC).", "r²SCAN single point with band energies, 4 runs (9 atoms, 256 k-points): from 12 s (bands at 126 k-points) to 22 s (bands at 320 k-points) on 16 vCPUs (AMD EPYC), summing to 69 s.", "BoltzTraP2, band interpolation and Boltzmann transport, 3 runs (9 atoms, 5 bands): from 10 s (50 irreducible k-points) to 15 s (288 irreducible k-points) on 4 vCPUs (AMD EPYC), summing to 36 s.", "Together these used 22 vCPU-minutes."]}}